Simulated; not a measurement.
{"formula": "Ba4Nb2O9", "space_group": "P-3m1", "property": "Bader charges", "method": {"name": "r²SCAN, with Bader's analysis of the density", "program": "our DFT code", "known_error": "In our tests on over 100 crystals, our DFT code's and VASP's mean charges of an element differed by 0.01 e in the median, and by about 0.3 e at most, in perchlorates, where our DFT code's match a calculation with all the electrons."}, "notes": ["Sites are numbered by element in the order of the structure's list, and are given only where an element's atoms differ by 0.05 e or more.", "A Bader charge is not an oxidation state: in a salt it's usually smaller, and in an alloy it also counts how the atoms share the space.", "Our own script averages the atoms' charges, and gives any maximum of the density on a bond between two like atoms of a non-metal or metalloid to those atoms.", "The remaining notes are on the crystal's structure and ground state.", "In a wide-gap oxide of Ti, V, Nb, Ta, Mo or W, the gap in r²SCAN is typically 0 to 15% below the measured edge of absorption, by our tests."], "caution": "The crystal's structure or ground state is in some doubt; see the notes after the results.", "structure": {"cell": {"a": 5.941, "c": 8.32}, "sites": [["Ba", "1a", 0, 0, 0], ["Ba", "1b", 0, 0, 0.5], ["Ba", "2d", "1/3", "2/3", 0.2539], ["Nb", "2d", "1/3", "2/3", 0.8375], ["O", "3e", 0.5, 0, 0], ["O", "6i", 0.1747, 0.8253, 0.7251]], "relaxed_in": "r²SCAN", "starting_structure": "a calculated one from the Materials Project"}, "values": {"mean_charges_e": {"Ba": 1.59, "Nb": 2.79, "O": -1.32}, "charges_of_unlike_sites_e": {"O1": -1.39, "O2": -1.29}, "mean_basin_volumes_Å3": {"Ba": 24.9, "Nb": 9.2, "O": 15.2}}, "ground_state": {"method": "r²SCAN", "program": "our DFT code", "energy_above_hull_meV_per_atom": 26, "magnetic_order": "none"}, "notes_on_the_results": {"notes": ["The remaining notes are on the crystal's structure and ground state.", "The crystal lies 26 meV per atom above another structure of this formula, one from the Materials Project in space group P6_3/m."]}, "run_times": {"this_property": ["Our DFT code, r²SCAN single point with Bader charges (15 atoms, 240 k-points): 16 s on 4 vCPUs (AMD EPYC)."]}}